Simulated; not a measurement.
{"formula": "ZrNiC", "space_group": "P-62m", "property": "optical response and colour of a metal", "method": {"name": "r²SCAN", "program": "dft", "known_error": "In our tests on 21 metals, its reflectance near 633 nm missed the measured one by 4 percentage points in the median, but by 19 to 28 in copper, TiN and AuAl₂, and in an earlier test by 38 in VN."}, "notes": ["The spectrum is that of independent particles, without local fields or spin–orbit coupling. The free electrons' damping isn't calculated, but taken as 0.1 eV. The transitions between bands are smeared by 0.1 eV, and their lifetimes, which would smooth peaks and dips, are left out.", "A reflectance is a flat surface's at normal incidence, and the colour is that of its mirror reflection in daylight. They and ε are means over polarisations. The film is free-standing and has that mean ε, and the sunlight is AM1.5G. The sphere is far smaller than the wavelength, and a value for a range is a mean over photon energy. The dip is the lowest clear local minimum from 390 to 750 nm, and its place is only rough.", "The lowest plasmon is taken as the first energy at which ε₁ rises through zero with an ε₂ under 2, or under 5 if that zero is sharp. The strongest peak of energy loss can lie far higher. Over 8 eV ε₁ often grazes zero, so the plasmon can be many eV wide, and another zero could have counted. Its energy hasn't been tested against measurement."], "values": {"unscreened_plasma_energy_of_free_electrons_eV": 1.73, "least_unscreened_plasma_energy_over_polarisations_eV": 1.43, "polarisation_of_plasmon_and_onset": "along c", "lowest_plasmon_eV": 18.45, "interband_onset_eV": null, "reflectance_percent": {"450 nm": 43, "550 nm": 45, "633 nm": 47, "650 nm": 45}, "permittivity_at_633_nm": {"ε1": 12, "ε2": 17}, "dip_in_reflectance": {"wavelength_nm": 520, "reflectance_percent": 41}, "interband_ε2": {"0.5 eV": 53, "0.75 eV": 31, "1 eV": 28, "1.25 eV": 27, "1.5 eV": 19, "2 eV": 19, "3 eV": 17, "5 eV": 10}, "colour_CIELAB": {"L*": 73, "a*": 3, "b*": 3, "C*": 4}, "sunlight_absorbed_by_an_opaque_piece_percent": 51, "daylight_through_a_10_nm_film_percent": 27, "width_of_hyperbolic_range_eV": 0.0, "absorption_of_a_small_sphere_in_water_um2_per_um3": {"400 to 700 nm": 11, "700 to 1350 nm": 5.2}, "mean_interband_ε2_from_800_to_2500_nm": 30}, "structure": {"cell": {"a": 5.966, "c": 3.336}, "sites": [["Zr", "3f", 0.4017, 0, 0], ["Ni", "3g", 0.7496, 0, 0.5], ["C", "1a", 0, 0, 0], ["C", "2d", "1/3", "2/3", 0.5]], "relaxed_in": "r²SCAN", "starting_structure": "a guess, made by putting other elements into a known structure and scaling its cell"}, "ground_state": {"method": "r²SCAN", "program": "dft", "energy_above_hull_meV_per_atom": 327, "magnetic_order": "none"}, "notes_on_the_results": {"notes": ["The free electrons' plasma energy is 1.73 eV (1.4 across c and 2.2 along c). The plasmon is given for light polarised along c, where the crystal conducts best. That polarisation's ε₁ first rises through zero at 0.23 eV, but with an ε₂ of 72 that is too damped to count as a plasmon. The lowest zero that is sharp, or has little loss, is the plasmon at 18.45 eV.", "Up to 8 eV, the mean ε₂ of the transitions between bands has local peaks of 17 at 3.0 eV and 13 at 5.5 eV. For light polarised along c, the ε₂ of the transitions between bands is already over 1 at 0.3 eV, the lowest energy that is looked at, so no onset is given. A clear window, in which it stays under 1 just above the plasmon, is looked for only where the plasmon lies under 5 eV.", "Between 0.5 and 5 eV, a small sphere of it in water absorbs with its most prominent peak at 4.80 eV, where its cross-section for each volume is 40 μm² per μm³ and ε is 1.4 + 9.8i for the polarisation that absorbs most. The sphere's plasmon needs ε₁ near −3.5 and a small ε₂.", "From 5.76 eV to 6.44 eV, ε₁ is negative for one polarisation and positive for another, and that is the widest of several such stretches. But to count as hyperbolic it has to be larger in size than ε₂ in both, and no such range is 0.05 eV wide. Within that stretch it comes nearest at 6.32 eV, where ε is −0.59 + 9.5i across c and 0.70 + 10i along c."]}, "run_times": {"this_property": ["r²SCAN single point with independent-particle optics (9 atoms, 832 k-points, 116 bands, k·p interpolation between the k-points): 89 s on 4 vCPUs (AMD EPYC)."]}}